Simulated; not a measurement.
{"formula": "LiZn2F5", "space_group": "Cmcm", "property": "band gap", "method": {"name": "HSE06, without phonons or spin–orbit coupling, but for the values that name the coupling", "program": "dft"}, "notes": ["Coordinates of k are in the reciprocal axes of the conventional cell."], "structure": {"cell": {"a": 3.896, "b": 9.962, "c": 9.979}, "sites": [["Li", "4c", 0, 0.1848, 0.25], ["Zn", "8f", 0, 0.1373, 0.5681], ["F", "4c", 0, 0.7708, 0.25], ["F", "8f", 0, 0.0534, 0.1163], ["F", "8f", 0, 0.3137, 0.064]], "relaxed_in": "r²SCAN", "starting_structure": "a calculated one from the Alexandria database"}, "values": {"band_gap_eV": 6.59, "gap_type": "indirect", "valence_top_at": "zone-boundary point k = (0.5, 0.5, 0)", "conduction_bottom_at": "Γ", "least_direct_gap_eV": 6.92, "least_direct_gap_at": "Γ", "band_gap_with_spin_orbit_eV": 6.59}, "ground_state": {"method": "r²SCAN", "program": "dft", "energy_above_hull_meV_per_atom": 39, "band_gap_eV": 4.79, "magnetic_order": "none"}, "notes_on_the_results": {"notes": ["Spin–orbit coupling doesn't change the gap in r²SCAN on this structure, and so is taken not to change HSE06's."], "on_the_method": {"known_error": "In our tests on 19 halides to which it gave over 6 eV, HSE06 was 2 eV narrower than the measured gap on average."}}, "run_times": {"this_property": ["HSE06 single point with band energies (16 atoms, 24 k-points, bands at 3 k-points): 12 s on 16 vCPUs (Intel Xeon).", "r²SCAN+SOC single point with band energies (16 atoms, 48 k-points, with a search for the band edges over many further k-points): 12 s on 16 vCPUs (Intel Xeon).", "Together these used 6.4 vCPU-minutes.", "Of these, the runs added for a study of the band edges with spin–orbit coupling (methods run: r²SCAN+SOC) used 3.2 vCPU-minutes.", "A calculation may also rest on runs that weren't added for it."]}}